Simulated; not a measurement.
{"formula": "SrTeSe2", "space_group": "Pmn2_1", "property": "infrared spectrum", "method": {"name": "r²SCAN+rVV10, from the harmonic vibrations at Γ and the Born charges, with the response to a field in r²SCAN", "program": "dft", "known_error": "In our tests of r²SCAN on 200 measured infrared and Raman lines of 41 crystals, half of the frequencies were within 1.6% and nine in ten within 7%, soft ones worst, but no intensity was compared with a measurement."}, "notes": ["By symmetry, the optical modes are 5A2, seen in Raman spectra alone; and 6A1 + 4B1 + 6B2, seen in both Raman and infrared spectra.", "Only a few kinds of bond are examined in naming a mode's motion, so it may also stretch others.", "The lines are at their harmonic, transverse frequencies. Stability away from Γ wasn't calculated. Intensities are areas, averaged over directions and for a mole of the formula as it's written. A relative one has the largest as 100, and is null where symmetry forbids the line. Brackets give the direction of the field that is absorbed. Only the main shares of the kinetic energy are given.", "The values leave out spin–orbit coupling.", "The remaining notes are on the crystal's structure and ground state.", "Without spin–orbit coupling, a narrow gap in r²SCAN+rVV10 of a compound of Sb, Te, Hg or Tl can be too wide as well as too narrow."], "structure": {"cell": {"a": 7.893, "b": 4.602, "c": 6.924}, "sites": [["Sr", "2a", 0, 0.2269, 0], ["Te", "2a", 0, 0.5835, 0.4159], ["Se", "4b", 0.2365, 0.7428, 0.1664]], "relaxed_in": "r²SCAN+rVV10", "starting_structure": "a calculated one from the Alexandria database"}, "values": {"infrared_active_lines": 16, "strongest_line_cm-1": 152, "its_intensity_km_per_mol": 446, "total_intensity_km_per_mol": 895, "highest_polar_longitudinal_frequency_cm-1": 210, "lines": [{"frequency_cm-1": 47, "symmetry": "A1 (∥ c)", "relative_intensity": 9, "raman_active": true, "kinetic_energy": "Te 62%, Se 22%, Sr 17%"}, {"frequency_cm-1": 60, "symmetry": "A1 (∥ c)", "relative_intensity": 0, "raman_active": true, "kinetic_energy": "Se 39%, Sr 35%, Te 26%"}, {"frequency_cm-1": 63, "symmetry": "A2", "relative_intensity": null, "raman_active": true, "kinetic_energy": "Te 53%, Se 26%, Sr 20%"}, {"frequency_cm-1": 68, "symmetry": "B1 (∥ a)", "relative_intensity": 0, "raman_active": true, "kinetic_energy": "Se 39%, Sr 32%, Te 29%"}, {"frequency_cm-1": 72, "symmetry": "B2 (∥ b)", "relative_intensity": 1, "raman_active": true, "kinetic_energy": "Te 59%, Sr 28%"}, {"frequency_cm-1": 83, "symmetry": "B1 (∥ a)", "relative_intensity": 3, "raman_active": true, "kinetic_energy": "Se 94%"}, {"frequency_cm-1": 98, "symmetry": "A1 (∥ c)", "relative_intensity": 1, "raman_active": true, "kinetic_energy": "Te 42%, Se 37%, Sr 21%"}, {"frequency_cm-1": 99, "symmetry": "A2", "relative_intensity": null, "raman_active": true, "kinetic_energy": "Se 89%"}, {"frequency_cm-1": 101, "symmetry": "B2 (∥ b)", "relative_intensity": 4, "raman_active": true, "kinetic_energy": "Sr 46%, Te 38%, Se 16%"}, {"frequency_cm-1": 113, "symmetry": "A2", "relative_intensity": null, "raman_active": true, "kinetic_energy": "Se 85%"}, {"frequency_cm-1": 117, "symmetry": "B2 (∥ b)", "relative_intensity": 6, "raman_active": true, "kinetic_energy": "Se 50%, Sr 44%"}, {"frequency_cm-1": 125, "symmetry": "A1 (∥ c)", "relative_intensity": 18, "raman_active": true, "kinetic_energy": "Sr 60%, Se 35%"}, {"frequency_cm-1": 128, "symmetry": "A2", "relative_intensity": null, "raman_active": true, "kinetic_energy": "Sr 59%, Se 40%"}, {"frequency_cm-1": 144, "symmetry": "B2 (∥ b)", "relative_intensity": 6, "raman_active": true, "kinetic_energy": "Sr 39%, Se 36%, Te 26%"}, {"frequency_cm-1": 152, "symmetry": "B1 (∥ a)", "relative_intensity": 100, "raman_active": true, "kinetic_energy": "Se 59%, Sr 22%, Te 20%", "motion": "stretches Te–Se"}, {"frequency_cm-1": 154, "symmetry": "B1 (∥ a)", "relative_intensity": 3, "raman_active": true, "kinetic_energy": "Se 66%, Sr 22%", "motion": "stretches Te–Se"}, {"frequency_cm-1": 161, "symmetry": "A1 (∥ c)", "relative_intensity": 33, "raman_active": true, "kinetic_energy": "Se 61%, Sr 29%"}, {"frequency_cm-1": 162, "symmetry": "B2 (∥ b)", "relative_intensity": 2, "raman_active": true, "kinetic_energy": "Se 85%"}, {"frequency_cm-1": 167, "symmetry": "A1 (∥ c)", "relative_intensity": 8, "raman_active": true, "kinetic_energy": "Se 65%, Te 22%", "motion": "stretches Te–Se"}, {"frequency_cm-1": 196, "symmetry": "A2", "relative_intensity": null, "raman_active": true, "kinetic_energy": "Se 60%, Te 34%", "motion": "stretches Te–Se"}, {"frequency_cm-1": 204, "symmetry": "B2 (∥ b)", "relative_intensity": 5, "raman_active": true, "kinetic_energy": "Se 59%, Te 36%", "motion": "stretches Te–Se"}]}, "ground_state": {"method": "r²SCAN+rVV10", "program": "dft", "energy_above_hull_meV_per_atom": 71, "magnetic_order": "none"}, "notes_on_the_results": {"notes": ["The Born charges, as means over directions and each element's atoms, are 2.26 for Sr, 2.15 for Te and −2.20 for Se. A line's dipole needn't follow from the mean Born charges, since their principal values run from −1.40 to 4.14 for Te and from −3.85 to −1.15 for Se."]}, "run_times": {"this_property": ["r²SCAN+rVV10 finite-difference Γ-point phonons with their ground state (8 atoms, 90 k-points): 92 s on 16 vCPUs (Intel Xeon).", "r²SCAN DFPT permittivity and Born charges with their ground state (8 atoms, 90 k-points, further k-points of its own for the field's response): 40 s on 16 vCPUs (Intel Xeon).", "Together these used 35 vCPU-minutes."]}}